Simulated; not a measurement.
{"formula": "LuVO4", "space_group": "I4_1/amd", "property": "relaxed structure and ground state", "method": {"name": "r²SCAN", "program": "VASP 6.6.1", "in_general": "The crystal is relaxed with density functional theory in VASP, a plane-wave PAW code, using r²SCAN, a meta-GGA functional, with spin. DFT starts from a learned potential's guess (PET-MAD or PET-OMat) where that lies near the starting structure, and from the starting structure too where the guess goes far. A few collinear magnetic orders are tried wherever a moment survives, and the relaxation keeps the starting symmetry unless such an order lowers it. All this is at 0 K, for perfectly ordered crystals, without zero-point energy, spin–orbit coupling, a Hubbard U or long-range dispersion forces. VASP gives the energies, forces and stresses, and our own optimiser moves the atoms and the cell, with the stress corrected for the finite cutoff."}, "values": {"volume_Å3_per_atom": 12.83, "density_g_per_cm3": 6.26, "formation_energy_eV_per_atom": -3.251, "cohesive_energy_eV_per_atom": 6.61, "band_gap_eV": 3.32, "least_direct_gap_eV": 3.32, "magnetic_order": "none"}, "structure": {"origin_choice": 2, "cell": {"a": 7.036, "c": 6.218}, "sites": [["Lu", "4a", 0, 0.75, 0.125], ["V", "4b", 0, 0.25, 0.375], ["O", "16h", 0, 0.0635, 0.1997]], "relaxed_in": "r²SCAN", "starting_structure": "a measured one from the Crystallography Open Database", "before_relaxation": {"space_group": "I4_1/amd", "origin_choice": 2, "cell": {"a": 7.023, "c": 6.23}, "sites": [["Lu", "4a", 0, 0.75, 0.125], ["V", "4b", 0, 0.25, 0.375], ["O", "16h", 0, 0.0638, 0.2039]]}}, "measured": ["Measured at 298 K: a = 7.023 Å and c = 6.230 Å (Patwe et al., American Mineralogist, 2009; COD 9013518). The relaxed volume is 0.2% larger. In the measured cell, the relaxed fractional coordinates put every atom within 0.03 Å of its measured place."], "notes_on_the_results": {"notes": ["Relaxed LuVO₄: space group I4_1/amd, 12 atoms in the primitive cell, 12.83 Å³ per atom, 6.26 g/cm³", "Neighbours: Lu has 8 O (4 at 2.25 and 4 at 2.41 Å) [distorted LuO₈ triangular dodecahedron]. V has 4 O at 1.71 Å [VO₄ tetrahedron, angles 101 to 114°]. O has 1 V at 1.71 Å and 2 Lu at 2.25 and 2.41 Å. The shortest Lu–V distance is 3.11 Å, Lu–Lu 3.85 Å and V–V 3.85 Å.", "Formation energy: −3.251 eV per atom, from hcp Lu (space group P6_3/mmc, ferromagnetic in r²SCAN, unlike the real metal; the moments lower it by about 25 meV per atom), bcc V (space group Im-3m) and O₂ molecules.", "Magnetism: no moments survive from a start with parallel spins.", "Band gap (r²SCAN): 3.32 eV, direct, at Γ."]}, "run_times": {"this_calculation": ["VASP, r²SCAN single point, 2 runs (12 atoms): 3.4 min (5×5×5 k-mesh) and 6.8 min (32 k-points, spin-polarised, light settings) on 4 vCPUs.", "The learned potential PET-OMat, finite-difference Hessian to precondition DFT's relaxation (12 atoms): 8 s on 4 vCPUs (Intel Xeon).", "VASP, r²SCAN relaxation (12 atoms, 32 k-points, 2 steps): 3.5 min on 16 vCPUs (AMD EPYC).", "VASP, r²SCAN single point with band energies (12 atoms, 4×4×4 k-mesh, bands at 64 k-points): 9.1 min on 4 vCPUs (Intel Xeon).", "Together these used 2.2 vCPU-hours."]}}